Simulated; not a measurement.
{"step": "Al(CH3)2Cl2* → Al(CH3)Cl2* + CH3*", "face": "RuAl(100)", "about": "Part of a network of reactions for the thermal atomic layer deposition of RuAl on itself. The slab was cut from the crystal at rev-vdW-DF2's lattice (a = 2.993 Å), and is 8.8 Å thick, with its lowest 57% of atoms held and Al outermost. In rev-vdW-DF2 it had the lowest surface energy of 8 endings of 5 low-index faces that aren't polar, each in its smallest cell, at chemical potentials midway between those of the film's equilibria with its two neighbouring solids. In rev-vdW-DF2's tests of this slab with Cl, CO and an adatom, a finer k-mesh than the energies' moved an energy of adsorption by up to 0.02 eV (0.9%), a wider cell (where the site was the same) by 0.02 eV (0.9%), and more held layers by 0.02 eV (1.2%), where the percentages are of those energies' mean size.", "method": "Plane-wave PAW DFT in our DFT code. rev-vdW-DF2 made the structures and vibrations, from starts that learned potentials proposed, and r²SCAN+rVV10, optB88-vdW and RPBE are single points on those structures. optB88-vdW is close kin to rev-vdW-DF2, so their agreement shows little, and RPBE has no dispersion, so it binds large fragments too weakly. A star marks what is adsorbed. Each fragment is alone in its cell on a clean face, where a film that grows is crowded and rough. Energies are electronic, with no zero-point energy unless they say so. The slab is Al48Ru36, with its lowest 48 atoms held, in a cell of 1.07 nm² by 27.5 Å, with a dipole correction. Its k-mesh is 2×2 shifted for structures and 3×3 for energies, which are extrapolated from a Gaussian smearing of 0.2 eV. Each energy had a search for lower electronic states. rev-vdW-DF2's also tested for a magnet, and the other methods have spin only where it found one. Wavenumbers are with the slab held still, so by the reduced mass the stretch of a bond to one of its atoms is too low, by up to about half where that atom is much the lighter. Reactants and products are each at their lowest found, and apart, from runs that aren't among those timed here. Atoms count as bonded within 1.22 times the sum of their covalent radii plus 0.1 Å, and hollows of different stacking aren't told apart.", "search": "The learned potential PET-MAD began 18 scans and 40 guesses with the bonds half made, and refined the lowest, which it also tried at 24 other places. Another learned potential climbed from 32 copies of the lowest tops. DFT tried 2 of the lowest paths, and a lower one may exist. Moves between sites and conformers are taken to be faster than the step. One calculator jumped between all these structures, which is the likely cause of any warning on its trajectory's energy.", "known_errors": ["Against 15 barriers of small molecules on Ru, Rh, Ir and NiAl, derived from measurements (three are those of functionals that match molecular beams, one of them RPBE), the mean absolute error was 0.41 eV (46% of the mean size) in rev-vdW-DF2, 0.50 (55%) in r²SCAN+rVV10, 0.35 (39%) in optB88-vdW and 0.16 (18%) in RPBE. On average rev-vdW-DF2 put the 7 from the gas 0.56 eV (77%) too low, the 5 splittings on the surface 0.29 eV (31%) too low and the 3 recombinations 0.28 eV (22%) too high. In rev-vdW-DF2, 29 differences between them of over 0.2 eV (0.87 on average) were 58% off, and 86% had the right sign. So rev-vdW-DF2 missed our pass mark (0.2 eV and 25%, with differences under 50% off and 85% right in sign). RPBE met it. Trends between faces are barely tested. No measured case had a halogen, a precursor or a large ligand, or was on Mo or a silicide.", "In all 26 whole reactions that were checked against tabulated enthalpies (of metal halides, carbonyls and RuO₄), all four methods put the way from the gaseous precursor to the film too far uphill, by a mean 1.6 to 1.9 eV a molecule (47% to 57% of the mean size). Their spread doesn't show this error, and how it's shared among the steps is unknown.", "A random 162 steps were searched again on PET-MAD alone, about three times as hard and from another seed. In rev-vdW-DF2 its top was over 0.1 eV lower (about 14% of a typical barrier) in 24, and that much higher in 11. Only 10 of the lower ones were converged saddles that lead to the products, and those were at most 0.5 eV lower.", "As a test of the program alone, VASP made r²SCAN+rVV10 single points on the same structures for 1099 steps of smaller fragments without spin. Its barriers differed from our DFT code's by a mean 0.004 eV (0.6% of their mean size), and by at most 0.03."], "outcome": "The top is a saddle that was converged on DFT's forces, with a negative curvature along its mode. DFT relaxations from its two sides gave the structures before and after it. Those could stop at 0.05 eV/Å, so either may be a shelf and no true minimum. The Al–C distance is already 2.72 Å in the minimum before this saddle, which is past what counts as a bond. DFT also followed that first stretch, and its top lies 0.34 eV lower in rev-vdW-DF2, though that is no converged saddle.", "top_above_the_reactants_eV": {"rev-vdW-DF2": 0.39, "r²SCAN+rVV10": 0.55, "optB88-vdW": 0.3, "RPBE": 0.23, "range": "0.32 eV, 87% of their mean size (0.25 eV without RPBE)"}, "reaction_energy_eV": {"rev-vdW-DF2": -0.18, "r²SCAN+rVV10": 0.0, "optB88-vdW": -0.29, "RPBE": -0.49, "range": "0.49 eV, 204% of their mean size (0.29 eV without RPBE)", "signs": "too near zero to tell"}, "rates": {"about": "By transition-state theory, at kT/h over the highest in free energy of the top and the two sides, with no tunnelling, diffusion or count of equivalent paths. Where two fragments meet, a constant is per site, and is to be multiplied by both coverages. The adsorbate's atoms vibrate harmonically on a rigid slab, with imaginary modes and those under 50 cm⁻¹ raised to that, which understates the entropy of what is loosely bound.", "°C": [200, 300, 400], "forward": {"rev-vdW-DF2_zero_point_change_to_the_top_eV": -0.05, "rev-vdW-DF2_prefactor_over_the_top_at_300_°C_per_s": "5.0e+13", "log10_rate_constant_per_s": {"rev-vdW-DF2": [10.1, 10.7, 11.2], "r²SCAN+rVV10": [8.3, 9.3, 10.0], "optB88-vdW": [11.0, 11.6, 11.9], "RPBE": [11.8, 12.2, 12.5], "range": [3.5, 2.9, 2.5], "range_without_RPBE": [2.7, 2.3, 1.9]}}, "backward": {"rev-vdW-DF2_zero_point_change_to_the_top_eV": -0.02, "rev-vdW-DF2_prefactor_over_the_top_at_300_°C_per_s": "1.4e+12", "log10_rate_constant_per_s": {"rev-vdW-DF2": [6.4, 7.4, 8.1], "r²SCAN+rVV10": [6.6, 7.6, 8.3], "optB88-vdW": [6.2, 7.2, 8.0], "RPBE": [4.8, 6.1, 7.0], "range": [1.8, 1.5, 1.3], "range_without_RPBE": [0.4, 0.4, 0.3]}}}, "in_rev-vdW-DF2": {"apart": {"Al(CH3)2Cl2*": "Al to 4 Al and 1 Ru; C to 1 Al (×2); Cl to 1 Al (×2)", "Al(CH3)Cl2*": "Al to 4 Al and 1 Ru; Cl to 1 Al (×2)", "CH3*": "C to 1 Al"}, "along_the_path": {"before": {"eV_against_the_top_on_the_structures_mesh": -0.34, "parting_Al1–C2_Å": 2.72, "bonded": "Al to 4 Al and 1 Ru; C to 1 Al; Cl to 1 Al (×2)"}, "top": {"eV_against_the_top_on_the_structures_mesh": 0.0, "parting_Al1–C2_Å": 3.68, "bonded": "Al to 4 Al and 1 Ru; C to 2 Al; Cl to 1 Al (×2)"}, "after": {"eV_against_the_top_on_the_structures_mesh": -0.55, "parting_Al1–C2_Å": 4.76, "bonded": "Al to 4 Al and 1 Ru; C to 1 Al; Cl to 1 Al (×2)"}}, "at_the_top": {"bonds_to_the_slab_Å": {"Al1–Ru(s)": [2.53], "Al1–Al(s)": [2.8, 2.83, 2.93, 2.98], "C2–Al(s)": [2.23, 2.31], "Cl10–Al(s)": [2.37], "Cl11–Al(s)": [2.39]}, "own_bonds_Å": {"Al1–C6": 1.98, "Al1–Cl10": 2.37, "Al1–Cl11": 2.36}, "bader_charge_e": -1.21, "bader_charges_e": {"Al1": 2.09, "C2": -0.82, "C6": -0.7, "Cl10": -0.89, "Cl11": -0.88}, "work_function_eV": {"clean": 3.36, "with_it": 4.03}, "d_band_centre_of_the_bonded_atoms_when_clean_eV": -1.24, "largest_move_of_a_slab_atom_Å": 0.61, "wavenumbers_cm-1": "194i 59 72 81 89 124 153 166 177 182 186 205 238 295 305 344 381 602 606 630 658 1164 1177 1361 1381 1390 1395 2839 2911 2920 2989 3010 3015", "structure_Å": "Al1 0.00 0.00 1.88; C2 1.74 -3.24 1.99; H3 0.72 -3.45 2.39; H4 2.20 -2.45 2.60; H5 2.25 -4.19 2.25; C6 -0.93 -1.03 3.28; H7 -0.46 -0.83 4.26; H8 -0.93 -2.12 3.12; H9 -1.98 -0.71 3.36; Cl10 -0.58 2.20 2.54; Cl11 2.23 0.29 2.58; Ru(s) 0.01 -0.11 -0.65; Al(s) -2.25 -0.53 0.07; Al(s) 0.59 -2.38 0.18; Al(s) -0.48 2.17 0.17; Al(s) 2.25 0.36 0.19; Al(s) 2.79 -3.75 0.09"}}, "run_times": ["a search for a fragment's poses with the learned potential PET-MAD (95 atoms): 532 s on 16 vCPUs (AMD EPYC).", "a search for a step's saddles with the learned potential PET-MAD (95 atoms): 2,122 s on 16 vCPUs (AMD EPYC).", "rev-vdW-DF2 search for a saddle and its ends in our DFT code, with the learned potential PET-MAD choosing the steps, 2 runs (95 atoms): 559 to 845 s each on 16 vCPUs (AMD EPYC, Intel Xeon).", "rev-vdW-DF2 relaxation of a slab in our DFT code (84 atoms): 28 s on 16 vCPUs (AMD EPYC).", "rev-vdW-DF2 single point on a slab in our DFT code, with a search for lower electronic states, 3 runs (84 to 95 atoms): 16 to 396 s each on 16 vCPUs (AMD EPYC).", "r²SCAN+rVV10 single point on a slab in our DFT code, with a search for lower electronic states, 2 runs (84 to 95 atoms): 105 to 130 s each on 16 vCPUs (AMD EPYC).", "optB88-vdW single point on a slab in our DFT code, with a search for lower electronic states, 2 runs (84 to 95 atoms): 30 to 62 s each on 16 vCPUs (AMD EPYC).", "RPBE single point on a slab in our DFT code, with a search for lower electronic states, 2 runs (84 to 95 atoms): 25 to 31 s each on 16 vCPUs (AMD EPYC).", "searches for saddles and their ends with a learned potential, and not DFT (95 atoms): 14 s on one shared H100.", "rev-vdW-DF2 force constants of an adsorbate by finite differences in our DFT code, 2 runs (95 atoms): 658 to 662 s each on 16 vCPUs (AMD EPYC)."]}